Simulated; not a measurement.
{"subject": "Diffusion of one Sn adatom on Si(111), with one CH₃ on each top Si atom", "series": ["Adatoms on Si(111), with one CH₃ on each top Si atom, in which the adatom changes"], "substrate": "The cell has C₉H₃₆Si₅₄ and one adatom, in 11.53 × 11.53 Å at 120°, and is 26.4 Å high. The slab was cut from the bulk crystal, with 3 bilayers and an H-capped back. The lowest bilayer and its H are held. Its lattice constants are r²SCAN+rVV10's. The clean slab was relaxed in each semilocal method, also from one random shake, which found nothing lower by over 0.02 eV.", "method": {"r²SCAN+rVV10": "Plane-wave PAW in the DFT code, with a cutoff of 510 eV (the middle of a smooth one), 2 × 2 k-points centred on Γ, Gaussian smearing of 0.01 eV extrapolated to zero, and a dipole correction. Spin is collinear, with a free moment. Each site and saddle is converged to 0.03 eV/Å on DFT's own forces, and each saddle's DFT curvature along its path is negative or nearly zero, unless a doubt says otherwise. Forces had an SCF tolerance of 1e-6 eV an atom, which is looser than the default. Each energy had the default, and the program's search for lower electronic states.", "rev-vdW-DF2": "Converged in the same way in the same cell, with a cutoff of 510 eV. Its points began at r²SCAN+rVV10's, and it had no search of its own for other sites or paths.", "PBEsol": "Converged in the same way in the same cell, with a cutoff of 510 eV. Its points began at r²SCAN+rVV10's, and it had no search of its own for other sites or paths.", "HSE06+D3(BJ)": "Single points on r²SCAN+rVV10's structures, at 510 eV, with the search for lower electronic states. D3 has its published weights, under which its coefficients can jump along a path, so the barriers are HSE06's without it. Only each route's highest saddle was repeated.", "search": "The learned potential PET-MAD-S v1.6.0 and then PET-OMat-S v1.0.0 and then PET-MAD-S v1.6.0, corrected to this case's 329 r²SCAN+rVV10 points, proposed the structures. From 8 unlike places it found 46 sites and traced 72 paths between sites. Exchange with the surface's atoms isn't covered. Those counts may include copies that differ only by a turn of a methyl group. Every energy here is DFT's, but which sites a saddle joins, and the stability of each point in other directions, rest on that corrected potential. Two uncorrected potentials also relaxed starts on and between the surface's caps. DFT tried 4 proposals of theirs, which gave no site under the lowest until then. Routes that stop at a minimum beneath the surface weren't sought.", "left_out": "The energies have no zero-point or thermal part, and no spin–orbit coupling. The cell is neutral, and the surface has no defects but those named."}, "known_errors": ["Against 87 measured barriers on flat faces, mostly of metals, r²SCAN+rVV10's median error is 26% (0.08 eV), more often too high than too low, which misses our mark of 20%. Between cases that share an adatom or a substrate and differ by over 0.1 eV, it has the right order in 169 of 186 pairs, with a mean error of 47% of the mean difference. The measurements have errors too, and those of different laboratories sometimes differ severalfold. Only 9 of them aren't on metals (Ge(001), Si(001), TiO2(110), graphene), and there the median error is 31% (0.09 eV), or 26% in PBEsol.", "Against 26 measured adsorption energies of metal atoms, nearly all on metals, r²SCAN+rVV10's median error is 26% (0.53 eV; always guessing the measured median gives 15%), and it binds too strongly in 21. That misses our mark of 10%.", "A harder search from other starts, begun on another potential, was made for 19 random cases of this sort (4 slower ones, on the less symmetric faces above all, had not ended, and may do worse). It changed 1 of 18 barriers by over 0.03 eV (+0.12 eV), and 3 more had a value in only one of the searches. Rearranged structures are only met by chance, and it met one over 0.1 eV below the usual search's lowest in 4 of those cases. In one its lowest site was 0.1 eV (3%) lower.", "Thicker or wider slabs of this sort weren't tried with an adatom."], "meanings": "An adsorption energy is from the clean slab and the free atom, and is negative where the atom binds. A barrier for hopping is the highest saddle on the lowest route that was found from the adatom's lowest site to a copy of it, less that site's energy. A structure counts as rearranged, and not as a site, if an atom of the slab has left its place, or if the adatom lies over 2 Å below where it would touch the slab from above (by covalent radii). The capping C isn't counted in that height, so a site may lie between the caps or under them. At a site no such C has come off the slab. Hydrogen isn't counted in that height, and at a site the hydrogens may have turned, and one may have left its atom, by up to 4.2 Å.", "doubts": ["Some of these results are doubtful; see the notes after them."], "energies_eV": {"adsorption energy at the search's lowest site, which is only metastable": {"r²SCAN+rVV10": -0.419, "rev-vdW-DF2": -0.375, "PBEsol": -0.359, "HSE06+D3(BJ)": -0.48}, "adsorption energy in a structure with a surface bond to H opened": {"r²SCAN+rVV10": -0.647, "rev-vdW-DF2": -0.683, "PBEsol": -0.812}}, "not_found": ["r²SCAN+rVV10 has no barrier for hopping in the easiest direction, as its search ended with no route whose site and highest saddle it had both matched to converged ones."], "agreement_between_methods": ["The adsorption energy spans 0.121 eV among these 4 methods, or 30% of their mean size.", "The adsorption energy in a structure with a surface bond to H opened spans 0.165 eV among these 3 methods, or 23% of their mean size.", "They agree on the sign of each energy that more than one of them gives."], "sites_and_saddles_in_r²SCAN+rVV10": {"lowest site": {"nearest_neighbours_A": "1 H at 2.71, 2 H at 2.74, 1 C at 2.88", "height_over_the_clean_slab's_outermost_atom_A": 2.44, "most_displaced_atom_of_the_slab_but_any_H_that_keeps_its_bond": "Si, by 0.06 Å", "adatom's_Bader_charge_e": 0.0, "adatom's_Hirshfeld_moment_muB": 1.77, "cell's_moment_muB": 2.0, "highest_filled_and_lowest_empty_level_at_the_sampled_k_points_from_the_vacuum_eV": {"r²SCAN+rVV10": [-4.21, -3.12], "HSE06+D3(BJ)": [-4.41, -2.92]}, "atoms_around_the_adatom_A": "Sn 0.00 0.00 0.00; H 0.36 0.91 -2.53; H 0.59 -0.87 -2.53; H -1.07 -0.18 -2.52; C -0.04 -0.05 -2.87; H 2.81 -0.16 -2.42; H -1.36 2.48 -2.42; H -1.56 -2.45 -2.42; H 0.87 3.16 -2.43; H 2.29 -2.43 -2.43; H -3.27 -0.87 -2.43"}, "structure with a surface bond to H opened": {"found": "Apart from the search, by a relaxation that began with the atom inside such a bond. Here one C–H bond has gone from 1.09 to 2.94 Å, with that H 1.78 Å from the adatom. Any other method relaxed this structure.", "nearest_neighbours_A": "1 H at 1.78, 1 C at 2.23", "height_over_the_clean_slab's_outermost_atom_A": 1.41, "most_displaced_atom_of_the_slab_but_any_H_that_keeps_its_bond": "H, by 2.32 Å, with its neighbours 1 Sn at 1.78 Å", "adatom's_Hirshfeld_moment_muB": 0.0, "atoms_around_the_adatom_A": "Sn 0.00 0.00 0.00; H -0.28 1.74 0.24; C 1.37 0.31 -1.73; H -1.82 -0.55 -1.58; H 2.11 -0.49 -1.55; H -0.22 -2.28 -1.40; H 1.86 1.25 -1.48; H -2.03 1.24 -1.48; C -2.47 0.29 -1.83; H -0.03 2.96 -1.43; H -3.41 0.14 -1.29; C -0.73 -3.15 -1.83; Si 1.18 0.30 -3.62; H -1.74 -3.17 -1.42; H 2.11 -3.10 -1.39; H -1.68 3.55 -1.41"}}, "clean_surface": {"band_edges_on_a_Γ_centred_3x3_mesh_from_the_vacuum_eV": {"r²SCAN+rVV10": [-3.96, -2.72], "HSE06+D3(BJ)": [-4.23, -2.56]}, "the_same_at_the_k_points_of_the_adatom's_runs,_which_can_miss_the_edges": {"r²SCAN+rVV10": [-3.96, -2.73], "HSE06+D3(BJ)": [-4.23, -2.56]}}, "free_atom": {"moment_muB": {"r²SCAN+rVV10": 2.0, "rev-vdW-DF2": 2.0, "PBEsol": 2.0, "HSE06+D3(BJ)": 2.0}, "has_fractional_occupations_in": ["rev-vdW-DF2", "PBEsol"]}, "notes_on_the_results": {"doubts": ["The search's lowest site opens no bond of the surface's caps. A separate start, with the atom inside one of the surface's bonds to H, ended with one C–H bond open, 0.23 eV lower in r²SCAN+rVV10. So any barriers are those of a metastable adatom, and the barrier to that reaction wasn't calculated.", "The search in r²SCAN+rVV10 stopped at its limit of paths or time, with rival routes untraced, so a barrier may be too high."]}, "run_times": ["r²SCAN+rVV10 relaxation of a clean slab (99 atoms): 86 s on 16 vCPUs (AMD EPYC).", "search for sites and paths on the learned potential PET-MAD-S v1.6.0 (100 atoms): 161 s on 8 vCPUs (AMD EPYC).", "r²SCAN+rVV10 single points that steer the search in the DFT code, 31 runs (100 atoms): 84 to 403 s each on 16 vCPUs (AMD EPYC, AMD EPYC 9755, Intel Xeon, Intel Xeon 6975P-C, Intel Xeon Platinum 8488C).", "search for sites and paths on the learned potential PET-OMat-S v1.0.0, corrected to the DFT points so far (100 atoms): 10,855 s on 8 vCPUs (AMD EPYC).", "search for sites and paths on the learned potential PET-MAD-S v1.6.0, corrected to the DFT points so far, 11 runs (100 atoms): 6,602 to 14,073 s each on 16 vCPUs (AMD EPYC, Intel Xeon).", "r²SCAN+rVV10 points that settle a minimum, and its search for lower states, in the DFT code, 3 runs (100 atoms): 292 to 776 s each on 16 vCPUs (AMD EPYC, Intel Xeon).", "r²SCAN+rVV10 points that settle a saddle, and its search for lower states, in the DFT code, 3 runs (100 atoms): 249 to 827 s each on 16 vCPUs (Intel Xeon).", "search for sites between the caps, on the learned potential PET-MAD-S v1.6.0 (100 atoms): 73 s on 16 vCPUs (AMD EPYC).", "search for sites between the caps, on the learned potential PET-OMat-S v1.0.0 (100 atoms): 297 s on 16 vCPUs (AMD EPYC).", "r²SCAN+rVV10 single points that steer the search in the DFT code, 63 runs (100 atoms): 14 to 29 s each on one H100.", "r²SCAN+rVV10 points that settle a minimum, and its search for lower states, in the DFT code, 9 runs (100 atoms): 32 to 67 s each on one H100.", "r²SCAN+rVV10 points that settle a saddle, and its search for lower states, in the DFT code, 14 runs (100 atoms): 39 to 118 s each on one H100.", "r²SCAN+rVV10 single point of a clean slab, with the search for lower states, in the DFT code (99 atoms): 66 s on 16 vCPUs (AMD EPYC).", "r²SCAN+rVV10 states of a free atom in the DFT code (1 atoms): 259 s on 8 vCPUs (AMD EPYC).", "r²SCAN+rVV10 single point of a clean slab, for its band edges, in the DFT code (99 atoms): 8 s on one H200.", "rev-vdW-DF2 relaxation of a clean slab, 2 runs (99 atoms): 27 to 141 s each on 16 vCPUs (AMD EPYC).", "rev-vdW-DF2 points that settle a minimum, and its search for lower states, in the DFT code, 2 runs (100 atoms): 27 to 63 s each on one H100.", "PBEsol relaxation of a clean slab, 2 runs (99 atoms): 20 to 105 s each on 16 vCPUs (AMD EPYC, Intel Xeon).", "PBEsol points that settle a minimum, and its search for lower states, in the DFT code, 2 runs (100 atoms): 30 s each on one H100.", "rev-vdW-DF2 single point of a clean slab, with the search for lower states, in the DFT code (99 atoms): 82 s on 16 vCPUs (AMD EPYC).", "rev-vdW-DF2 states of a free atom in the DFT code (1 atoms): 86 s on 8 vCPUs (AMD EPYC).", "PBEsol single point of a clean slab, with the search for lower states, in the DFT code (99 atoms): 137 s on 16 vCPUs (Intel Xeon).", "PBEsol states of a free atom in the DFT code (1 atoms): 78 s on 8 vCPUs (AMD EPYC).", "HSE06+D3(BJ) single point of a clean slab, with the search for lower states, in the DFT code (99 atoms): 576 s on 32 vCPUs (AMD EPYC 9755).", "HSE06+D3(BJ) states of a free atom in the DFT code (1 atoms): 126 s on 8 vCPUs (AMD EPYC).", "HSE06+D3(BJ) single point of a clean slab, for its band edges, in the DFT code (99 atoms): 78 s on 32 vCPUs (AMD EPYC 9755).", "HSE06+D3(BJ) single points, with the search for lower states, in the DFT code (100 atoms): 29 s on one H100."]}